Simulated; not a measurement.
{"formula": "AgMg2InSe4", "space_group": "Cm", "property": "piezoelectric response", "method": {"name": "r²SCAN+rVV10, from the Berry phases and stresses of strained cells, the Born charges and the vibrations at Γ, at 0 K, with the response to a field in r²SCAN", "program": "dft", "known_error": "In our tests of r²SCAN on three crystals like wurtzite, d₃₃ was 2 to 20% from the measured one, and a soft crystal's coefficients, or those whose electrons' and atoms' parts largely cancel, can be much further off."}, "notes": ["The coefficients are the independent ones of one domain, in Voigt's notation, with x along a and y in the plane of a and b. e is for a held strain, and d for a free crystal.", "The remaining notes are on the crystal's structure and ground state.", "r²SCAN+rVV10 puts Cu's and Ag's filled d levels too high, so such a compound's gap is typically 0.6 to 1.1 eV too narrow, and can close."], "caution": "Some of these results are doubtful; see the notes after them.", "values": {"largest_longitudinal_e_C_per_m2": 0.6, "largest_longitudinal_d_pC_per_N": 12.8, "largest_shear_d_pC_per_N": 18.1, "size_of_hydrostatic_d_pC_per_N": 3.4, "largest_longitudinal_g_mV_m_per_N": 135, "largest_thickness_coupling_k2_percent": 5.2, "largest_shear_thickness_coupling_k2_percent": 6.0, "largest_clamped_film_e31f_C_per_m2": 0.38, "largest_harvesting_figure_GPa": 1.8, "e_C_per_m2": {"e11": 0.28, "e12": -0.09, "e13": 0.08, "e15": 0.3, "e24": -0.06, "e26": -0.1, "e31": 0.38, "e32": 0.04, "e33": -0.01, "e35": 0.06}, "d_pC_per_N": {"d11": 4.2, "d12": -3.8, "d13": 0.8, "d15": 18.0, "d24": -4.9, "d26": -8.3, "d31": 8.7, "d32": -1.7, "d33": -4.0, "d35": 1.3}, "elastic_constants_GPa": {"C11": 66.6, "C12": 35.9, "C13": 36.4, "C22": 71.2, "C23": 39.9, "C33": 65.2, "C44": 13.1, "C55": 15.5, "C66": 11.8, "C15": 5.5, "C25": -0.3, "C35": 1.0, "C46": -0.1}}, "structure": {"cell": {"a": 15.444, "b": 4.238, "c": 7.34, "beta": 117.11}, "sites": [["Ag", "2a", 0, 0, 0], ["Mg", "2a", 0.2277, 0, 0.5757], ["Mg", "2a", 0.7388, 0, 0.0929], ["In", "2a", 0.4761, 0, 0.52], ["Se", "2a", 0.1876, 0, 0.2022], ["Se", "2a", 0.413, 0, 0.7843], ["Se", "2a", 0.6687, 0, 0.6945], ["Se", "2a", 0.9296, 0, 0.2799]], "relaxed_in": "r²SCAN+rVV10", "starting_structure": "a calculated one, made by putting other elements into a structure from the Materials Project or the Crystallography Open Database and relaxing it with the learned potential PET-OMat"}, "ground_state": {"method": "r²SCAN+rVV10", "program": "dft", "energy_above_hull_meV_per_atom": 36, "magnetic_order": "none"}, "notes_on_the_results": {"notes": ["The longitudinal e is largest in size along (x, y, z) = (0.86, 0.00, 0.51), at +0.60 C/m². Of that, −0.49 comes from the electrons with the atoms held, and +1.09 from the atoms' shifts.", "A plate's most nearly longitudinal thickness vibration has a coupling k² of up to 5.2%, with the plate's normal along (x, y, z) = (0.86, 0.00, 0.50). Along it, the static permittivity with the cell held is 9.8, and the stiffness against stretching is 74 GPa. A shear thickness vibration's k² is up to 6.0%, with the normal along (x, y, z) = (−0.99, 0.00, 0.10). Its motion is along (x, y, z) = (−0.02, 0.00, 1.00), with an e of 0.28 C/m² in size and a stiffness at zero field of 15.8 GPa. The static permittivity along that normal is 9.0.", "In a film that its substrate holds in the plane, the transverse coefficient e₃₁,f, which is the charge on its faces for a stretch in the plane, is up to 0.38 C/m² in size, with the film's normal along (x, y, z) = (0.89, 0.00, 0.45). With that normal, e₃₁,f is −0.38 C/m² for a stretch along (x, y, z) = (−0.45, 0.00, 0.89), against −0.36 for one across that. Of the −0.38, +0.50 comes from the electrons with the atoms held, and −0.88 from the atoms' shifts. The harvesting figure e₃₁,f²/ε is up to 1.8 GPa, with the normal along (x, y, z) = (−0.07, 0.00, 1.00), where e₃₁,f is 0.37 C/m² in size and the film's relative permittivity is 8.8.", "In size, the largest longitudinal d is 12.8 pC/N, along (x, y, z) = (0.87, 0.00, 0.50). The largest voltage coefficient g of a plate with electrodes on its faces, which is d over the free crystal's permittivity, both along its normal, is 135 mV m/N, along (x, y, z) = (0.87, 0.00, 0.49). The largest shear coefficient of any cut is 18.1 pC/N in size, with the field along (x, y, z) = (−1.00, 0.00, 0.04), and the shear in a plane that contains the field. The hydrostatic coefficient, which is the polarisation that an equal pressure on all sides gives, is 3.4 pC/N in size.", "The lowest vibration at Γ, at 20 cm⁻¹, is too near zero to tell whether the crystal would distort."]}, "run_times": {"this_property": ["r²SCAN+rVV10 finite-difference Γ-point phonons with their ground state (8 atoms, 200 k-points): 4.1 min on 16 vCPUs (AMD EPYC).", "r²SCAN DFPT permittivity and Born charges with their ground state (8 atoms, 200 k-points, further k-points of its own for the field's response): 84 s on 16 vCPUs (AMD EPYC).", "r²SCAN+rVV10 single point with Berry-phase polarisation (8 atoms, 726 k-points): 12 s on one H100 GPU.", "r²SCAN+rVV10 single point with Berry-phase polarisation, 8 runs (8 atoms, 726 k-points): 63 s to 2.8 min each on 16 vCPUs, summing to 15 min.", "Together these used 5.4 vCPU-hours and 12 s of an H100."]}}